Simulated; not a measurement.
{"formula": "NaSrCrF6", "space_group": "P2_1/c", "property": "Bader charges", "method": {"name": "r²SCAN+U (U = 1 eV on Cr), with Bader's analysis of the density", "program": "our DFT code", "known_error": "In our tests on over 100 crystals, our DFT code's and VASP's mean charges of an element differed by 0.01 e in the median, and by about 0.3 e at most, in perchlorates, where our DFT code's match a calculation with all the electrons."}, "notes": ["A Bader charge is not an oxidation state: in a salt it's usually smaller, and in an alloy it also counts how the atoms share the space.", "Our own script averages the atoms' charges, and gives any maximum of the density on a bond between two like atoms of a non-metal or metalloid to those atoms.", "The remaining notes are on the crystal's structure and ground state.", "In our tests on five chlorides and bromides, the gap in r²SCAN with a U was up to 1.5 eV too narrow. We have tested no fluoride, whose gap may be several eV too narrow.", "r²SCAN+U can choose the wrong magnetic order, or give one to a crystal that really has none."], "caution": "The crystal's structure or ground state is in some doubt; see the notes after the results.", "values": {"mean_charges_e": {"Na": 0.91, "Sr": 1.75, "Cr": 2.05, "F": -0.79}, "mean_basin_volumes_Å3": {"Na": 8.3, "Sr": 16.9, "Cr": 7.4, "F": 15.1}}, "structure": {"cell": {"a": 5.566, "b": 9.248, "c": 9.6, "beta": 93.34}, "sites": [["Na", "4e", 0.2232, 0.0458, 0.3956], ["Sr", "4e", 0.2648, 0.6728, 0.5106], ["Cr", "4e", 0.2679, 0.0801, 0.7353], ["F", "4e", 0.0326, 0.0225, 0.8621], ["F", "4e", 0.0232, 0.1802, 0.6283], ["F", "4e", 0.1832, 0.5879, 0.124], ["F", "4e", 0.3554, 0.2384, 0.8516], ["F", "4e", 0.4976, 0.6297, 0.8939], ["F", "4e", 0.4946, 0.0257, 0.1517]], "relaxed_in": "r²SCAN+U (U = 1 eV on Cr)", "starting_structure": "a measured one from the Crystallography Open Database"}, "ground_state": {"method": "r²SCAN+U", "program": "our DFT code", "energy_above_hull_meV_per_atom": 0, "magnetic_order": "ferromagnetic", "kind_of_order_is_decided_in_this_method": false}, "notes_on_the_results": {"notes": ["The remaining notes are on the crystal's structure and ground state.", "The magnetic order is undecided, since the lowest states are too close to rank with confidence.", "The gap depends on the order: in r²SCAN+U and on the same k-points, another state, with opposed spins and no net moment, has a gap that is 0.08 eV wider."]}, "run_times": {"this_property": ["Our DFT code, r²SCAN+U single point with Bader charges (36 atoms, 90 k-points, spin-polarised): 81 s on 16 vCPUs (AMD EPYC)."]}}